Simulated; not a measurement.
{"formula": "HoGaO3", "space_group": "Pnma", "property": "relaxed structure and formation energy", "method": {"name": "r²SCAN", "program": "our DFT code", "known_error": "On compounds of trivalent lanthanides with 4f in the core in our tests, it missed measured volumes by 1.5% and five formation enthalpies by 0.1 eV per atom on average. Its competing phases and elements may have used any of our builds. Put on one zero, their energies agreed within 0.13 meV per atom in nine of ten, but about one magnetic run in fifty ended in another state."}, "notes": ["A learned potential took the relaxation's first steps, and DFT finished it. No distortion of lower symmetry was looked for, except any that an order of spins or orbitals brings, so the crystal may be unstable against one.", "The hull is built from a list of measured and predicted phases of these elements, in the same method. Most of those were relaxed by a learned potential and then loosely by DFT, which in a few left the potential's cell as it was.", "A label such as O1 counts that element's sites, in the structure's order.", "Ho is calculated as trivalent, with its 4f electrons held in the core, so their moment and levels are left out. Its PAW file is pslibrary's, regenerated with an added f projector that was set by agreement with VASP.", "Holding 4f in the core leaves false steps in formation energy from one lanthanide to the next. In our tests against measurement, and relative to La₂O₃, the sesquioxides in plain r²SCAN are bound too weakly by 0.4 eV for each Pr, 0.25 for Nd and 0.1 for Sm, and too strongly by up to 0.1 for Tb to Er and 0.2 for Tm. Gd's and Lu's, with 4f in the valence, are 0.15 and 0.2 too weak on that scale. The steps are smaller in alloys. The energy above the hull mostly cancels these steps. A frozen 4f shell overstates the lanthanides' contraction. In our r²SCAN tests against measured cells, insulators' volumes were typically 2% too large with Pr or Nd and 1 to 2% too small with Dy to Tm, against 0.5% too large with Y, La or Lu.", "The gap in r²SCAN is usually too narrow, but the 4f levels that are left out, above all Pr's and Tb's, can really lie inside a wide gap, and make the real one narrower still."], "structure": {"cell": {"a": 5.524, "b": 7.515, "c": 5.221}, "sites": [["Ho", "4c", 0.0694, 0.25, 0.4807], ["Ga", "4a", 0, 0, 0], ["O", "4c", 0.4635, 0.25, 0.6096], ["O", "8d", 0.1958, 0.556, 0.6939]], "relaxed_in": "r²SCAN", "before_relaxation": {"source": "a calculated one from the Materials Project", "space_group": "Pnma", "cell": {"a": 5.593, "b": 7.634, "c": 5.284}, "sites": [["Ho", "4c", 0.069, 0.25, 0.4795], ["Ga", "4a", 0, 0, 0], ["O", "4c", 0.4585, 0.25, 0.6148], ["O", "8d", 0.1961, 0.5588, 0.6938]]}}, "values": {"formation_energy_eV_per_atom": -3.04, "energy_above_hull_meV_per_atom": 27, "band_gap_eV": 4.79, "gap_is_direct": true, "least_direct_gap_eV": 4.79, "density_g_per_cm3": 8.66, "volume_Å3_per_atom": 10.84, "magnetic_order_without_4f_moments": "none", "dimensions_of_bonding": 3, "is_polar": false, "nearest_neighbours_Å": {"Ga–O": 1.97, "Ho–O": 2.22}, "neighbours": {"Ho": "8 O at 2.22 to 2.65 Å [1 more O at 3.14 Å]", "Ga": "6 O (2 at 1.97, 2 at 1.98 and 2 at 2.01 Å) [GaO₆ octahedron]", "O1": "2 Ga at 1.97 Å (144° apart) and 2 Ho at 2.22 and 2.28 Å", "O2": "2 Ga at 1.98 and 2.01 Å (145° apart) and 3 Ho (1 at 2.26, 1 at 2.46 and 1 at 2.65 Å)"}, "shortest_distances_of_other_pairs_Å": {"Ho–Ga": 3.03, "Ho–Ho": 3.67, "Ga–Ga": 3.76}, "lowest_mixture_of_other_formulas": [{"formula": "Ho3Ga5O12", "space_group": "Ia-3d", "share_of_atoms": 0.8, "formation_energy_eV_per_atom": -2.847, "structure_is_from": "the Materials Project"}, {"formula": "Ho2O3", "space_group": "Ia-3", "share_of_atoms": 0.2, "formation_energy_eV_per_atom": -3.946, "structure_is_from": "the Materials Project"}], "energy_above_that_mixture_meV_per_atom": 27}, "notes_on_the_results": {"notes": ["Through its 8 O, Ho shares faces with 2 Ga, edges with 4 Ho and 4 Ga, and corners with 6 Ho and 2 Ga. Through its 6 O, Ga shares faces with 2 Ho, edges with 4 Ho, and corners with 2 Ho and 6 Ga (Ga–O–Ga 144 to 145°).", "The formation energy is relative to hcp Ho (taken without spin, though weak 5d moments would lower that metal by about 20 meV per atom in r²SCAN with 4f frozen), α-Ga and O₂ molecules.", "Learned potentials relaxed some other structures of this formula and put them higher, and DFT didn't calculate them, so one may still be lower. The nearest is in space group P6_3cm, and is estimated to lie about 5 meV per atom higher.", "The relaxed crystal is itself among the listed phases, one from the Materials Project, and the Materials Project or the COD lists a sample in its space group.", "No moments survive from a start with parallel spins.", "The band gap is direct, at Γ."]}, "run_times": {"relaxation_and_ground_state": ["The learned potential PET-OMat, first guess at the structure, which DFT may not use (20 atoms): 9 s on 4 vCPUs (AMD EPYC).", "Our DFT code, r²SCAN single point, 2 runs (20 atoms): 20 s (54 k-points, spin-polarised) and 22 s (200 k-points) on 4 vCPUs (AMD EPYC).", "Our DFT code, r²SCAN relaxation (20 atoms, 54 k-points, 6 steps): 8 s on 16 vCPUs (AMD EPYC).", "Our DFT code, r²SCAN single point with band energies (20 atoms, 54 k-points, bands at 72 k-points): 11 s on 16 vCPUs (AMD EPYC).", "Our DFT code, r²SCAN single point with band energies (20 atoms, 54 k-points, bands at 4 k-points): 12 s on 4 vCPUs (AMD EPYC).", "Together these used 9.3 vCPU-minutes."]}}